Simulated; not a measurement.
{"formula": "Ti5VMn4", "space_group": "P4/mmm", "property": "magnetic ordering temperature, exchange couplings and magnons", "method": {"name": "r²SCAN linear response, with a classical Monte Carlo", "program": "The DFT code and UppASD 6.0.2"}, "notes": ["The spins are turned slightly, with all the electrons free to relax, and the energy is mapped on E = −Σ J e·e over pairs of unit vectors, so a positive J favours parallel spins.", "The model leaves out anisotropy, which can hold a collinear order against a small gain.", "The Curie–Weiss temperature is much rougher than an ordering temperature, and can have the wrong sign where couplings compete.", "A coupling's neighbours are the number of such pairs that an atom of its first site has, on average.", "An element's sites are numbered as they come in the structure.", "The remaining notes are on the crystal's structure and ground state.", "r²SCAN can give a metal moments that are too large, or that the real one lacks, and can choose the wrong order."], "caution": "Some of these results are doubtful; see the notes after them.", "structure": {"cell": {"a": 3.112, "c": 15.252}, "sites": [["Ti", "1a", 0, 0, 0], ["Ti", "2g", 0, 0, 0.1951], ["Ti", "2g", 0, 0, 0.3948], ["V", "1d", 0.5, 0.5, 0.5], ["Mn", "2h", 0.5, 0.5, 0.0988], ["Mn", "2h", 0.5, 0.5, 0.2944]], "relaxed_in": "r²SCAN", "starting_structure": "a calculated one from the Alexandria database"}, "values": {"curie_temperature_K": null, "mean_field_temperature_K": null, "curie_weiss_temperature_K": 869, "model_keeps_the_order": false, "magnon_bandwidth_meV": null, "mean_spins_with_what_they_induce_μB": {"V": 2.62, "Mn1": 2.25, "Mn2": 2.53}, "chief_couplings": [{"pair": "Mn1–Mn2", "distance_Å": 2.98, "neighbours": 1, "spins": "parallel", "J_meV": 44.9}, {"pair": "Mn1–Mn1", "distance_Å": 3.01, "neighbours": 1, "spins": "parallel", "J_meV": 38.4}, {"pair": "Mn1–Mn1", "distance_Å": 3.11, "neighbours": 4, "spins": "parallel", "J_meV": 33.4}, {"pair": "V–V", "distance_Å": 3.11, "neighbours": 4, "spins": "parallel", "J_meV": -38.7}, {"pair": "Mn2–Mn2", "distance_Å": 3.11, "neighbours": 4, "spins": "parallel", "J_meV": 52.7}, {"pair": "V–Mn2", "distance_Å": 3.14, "neighbours": 2, "spins": "opposed", "J_meV": -19.6}]}, "ground_state": {"method": "r²SCAN", "program": "dft", "energy_above_hull_meV_per_atom": 48, "magnetic_order": "ferrimagnetic"}, "notes_on_the_results": {"notes": ["In this calculation it is a metal. The moments on Ti1 (1.11 μB), Ti2 (1.15 μB) and Ti3 (1.01 μB) count as induced, and not as spins. Induced moments are by Hirshfeld's partitioning. The spins of Mn1 and Mn2 are given the atoms' own moments, by Hirshfeld's partitioning, since the DFT code's figure for the moment that turns with each is much smaller, or of the other sign. The magnons depend on that choice, and are rough.", "All of one atom's couplings add up to: V −121, Mn1 +325, Mn2 +373 meV. In such a sum each counts as positive where it favours this order. The model fades them out between 12 and 24 Å, and each sum is of the faded ones, though the chief couplings are given whole. Couplings that aren't listed change these sums markedly. In the model, parallel spins lie 8.1 meV per spin above this order, with the structure held.", "Cooled in UppASD, the model ends in a spiral or canted state, 26 meV per spin below this order. That gain is 16.8% of the cooled state's energy. In that state the V–V pairs at 3.11 Å that are parallel in this order have a mean cosine of −0.99, and the V–Mn2 pairs at 3.14 Å that are opposed in this order have a mean cosine of −0.10.", "In a classical Monte Carlo (UppASD) the cooled state orders at 1040 K, against 1340 K in mean field. Since that state isn't the collinear order that was calculated, neither of its temperatures is given as a value. Couplings from small turns may not hold so far from the calculated order, so they suggest only that turning some spins would lower it. In a ferrimagnet the Curie–Weiss temperature describes only the susceptibility far above the transition, and says little about the transition itself.", "The response is on a k-mesh of 648 points, with a smearing of 0.1 eV.", "A metal's distant couplings converge slowly. In our test on 142 metals of up to 16 atoms, by the force theorem, a k-mesh 1.5 times as fine, with the couplings faded out by 36 Å, changed the mean-field temperature by a median 1%. It changed those stiffnesses and magnon speeds that we would give as values by a median 3%, and one in ten by over 14%, and it reversed the order's stability against small turns in 9 of the metals."]}, "run_times": {"this_property": ["r²SCAN single point (10 atoms, 98 k-points, spin-polarised, light settings): 13 s on 4 vCPUs (AMD EPYC).", "r²SCAN single point with exchange couplings (10 atoms, 648 k-points, spin-polarised): 26 min on 16 vCPUs (Intel Xeon).", "UppASD, classical Heisenberg Monte Carlo temperature scan with the model's ground state (5 spins and 4,871 couplings per cell, supercells of some thousands of spins): 17 min on 4 vCPUs (AMD EPYC).", "Together these used 8.1 vCPU-hours."]}}